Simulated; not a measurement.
{"formula": "HoFe6Ge6", "space_group": "Cmcm", "property": "magnetic ground state among collinear orders", "method": {"name": "r²SCAN", "program": "our DFT code", "known_error": "On metals of V to Ni other than oxides and halides in our tests, it told rightly whether a magnet has a net moment or is an antiferromagnet in 82 of 96, made strong magnets' net moments 14% too large on average, and gave moments to 13 of 22 that have no magnetic order. Its competing phases and elements may have used any of our builds. Put on one zero, their energies agreed within 0.13 meV per atom in nine of ten, but about one magnetic run in fifty ended in another state."}, "notes": ["The moments are spins alone, and a site's is that within a sphere whose radius is about 0.4 of its atom's shortest bond.", "A label such as Fe1 counts that element's sites, in the structure's order.", "Ho is calculated as trivalent, with its 4f electrons held in the core, so their moment and levels are left out. Its PAW file is pslibrary's, regenerated with an added f projector that was set by agreement with VASP.", "Plain r²SCAN's moments in the antiferromagnetic metals that we tested were about right where the measured ones are large, but 1 to 2 μB too high where those are about 2 μB or less. Plain r²SCAN also gives moments, small or large, to many metals that have no magnetic order."], "caution": "Some of these results are doubtful; see the notes after them.", "values": {"magnetic_order_without_4f_moments": "antiferromagnetic", "kind_of_order_is_decided_in_this_method": true, "net_moment_without_4f_moments_μB_per_formula_unit": 0.0, "site_moments_without_4f_moments_μB": {"Fe1": [2.54, -2.54], "Fe2": [2.54, -2.54], "Fe3": [2.54, -2.54], "Ge5": [0.03, -0.03]}, "list_of_orders": [{"order": "the ground state's order (spins opposed in none of the Fe2–Fe3 pairs at 2.55 Å, none of the Fe1–Fe3 pairs at 2.55 Å and all of the Fe2–Fe2 pairs at 4.09 Å)", "energy_meV_per_magnetic_atom": -12.3}, {"order": "parallel spins", "energy_meV_per_magnetic_atom": 0}, {"order": "spins opposed in none of the Fe2–Fe3 pairs at 2.55 Å, all of the Fe1–Fe3 pairs at 2.55 Å and all of the Fe2–Fe2 pairs at 4.09 Å", "energy_meV_per_magnetic_atom": 81}, {"order": "spins opposed in all of the Fe2–Fe3 pairs at 2.55 Å, none of the Fe1–Fe3 pairs at 2.55 Å and all of the Fe2–Fe2 pairs at 4.09 Å", "energy_meV_per_magnetic_atom": 89}]}, "structure": {"cell": {"a": 8.162, "b": 17.665, "c": 5.117}, "sites": [["Ho", "4c", 0, 0.1273, 0.25], ["Fe", "8d", 0.25, 0.25, 0], ["Fe", "8e", 0.2496, 0, 0], ["Fe", "8g", 0.2497, 0.3751, 0.25], ["Ge", "4c", 0, 0.295, 0.25], ["Ge", "4c", 0, 0.4599, 0.25], ["Ge", "4c", 0, 0.7901, 0.25], ["Ge", "4c", 0, 0.9578, 0.25], ["Ge", "8g", 0.1541, 0.6247, 0.25]], "relaxed_in": "r²SCAN", "starting_structure": "a calculated one from the Materials Project"}, "ground_state": {"method": "r²SCAN", "program": "our DFT code", "energy_above_hull_meV_per_atom": 0}, "notes_on_the_results": {"notes": ["By their coarse meshes of k-points, the list's energies can be several meV off.", "Spins are parallel out to 2.56 Å, and opposed in all of the Fe1–Fe1 pairs at 4.08 Å and in all of the Fe2–Fe2 pairs at 4.08 Å. The spins form alternating (100) layers, 4.1 Å apart.", "This is the lowest state found from 26 collinear starts. The list's distances and energies, per Fe, are from rougher runs with fewer k-points, on the structure relaxed from parallel spins. With the two compared states relaxed and with the full k-points, this state lies 13.9 meV per Fe below parallel spins. The list leaves out further states, from +97 up."]}}